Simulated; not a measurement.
{"formula": "La2MgVO6", "space_group": "P2_1/c", "property": "magnetic ordering temperature, exchange couplings and magnons", "method": {"name": "r²SCAN+U (U = 1 eV on V) fit to collinear orders' energies, with a classical Monte Carlo", "program": "The DFT code and UppASD 6.0.2", "known_error": "On oxides and fluorides with a U it was mostly too low, and came within a quarter of the measured ordering temperature for 7 of 9 in our first test but only 1 of 11 in a second, where it gave 0.1 to 2 times the measured one, and it was far too high for a ferromagnetic iodide."}, "notes": ["The couplings are from the energies of collinear orders, with the relaxed crystal held. 17 runs were made, in cells of up to 40 atoms. The k-meshes have 16 to 36 points.", "The Curie–Weiss temperature is much rougher than an ordering temperature, and can have the wrong sign where couplings compete.", "A coupling's neighbours are the number of such pairs that an atom of its first site has, on average.", "With the same couplings, quantum spins S would have mean-field and Curie–Weiss temperatures (S + 1)/S times as large as these classical ones.", "With a U the couplings and magnons may still be too strong. Classical spins order too low, which can hide that in the temperature.", "The remaining notes are on the crystal's structure and ground state.", "r²SCAN+U can choose the wrong magnetic order, or give one to a crystal that really has none.", "A U can give moments to a compound with one d electron that really has none, as it does the metal SrVO₃, and VO₂, whose ions really pair."], "caution": "Some of these results are doubtful; see the notes after them.", "structure": {"cell": {"a": 5.573, "b": 5.597, "c": 9.496, "beta": 125.87}, "sites": [["La", "4e", 0.2402, 0.0293, 0.7498], ["Mg", "2a", 0, 0, 0], ["V", "2d", 0.5, 0, 0.5], ["O", "4e", 0.1859, 0.214, 0.4606], ["O", "4e", 0.2448, 0.7242, 0.4586], ["O", "4e", 0.3351, 0.0117, 0.2626]], "relaxed_in": "r²SCAN+U (U = 1 eV on V)", "starting_structure": "a calculated one from the Alexandria database"}, "values": {"neel_temperature_K": 3.6, "mean_field_temperature_K": 9.1, "curie_weiss_temperature_K": -8.2, "model_keeps_the_order": true, "magnon_bandwidth_meV": 4.9, "fastest_magnon_speed_km_per_s": 3.3, "mean_spins_with_what_they_induce_μB": {"V": 1.0}, "chief_couplings": [{"pair": "V–V", "distance_Å": 5.51, "neighbours": 4, "spins": "half opposed", "J_meV": 0.04}, {"pair": "V–V", "distance_Å": 5.51, "neighbours": 4, "spins": "half opposed", "J_meV": 0.01}, {"pair": "V–V", "distance_Å": 5.57, "neighbours": 2, "spins": "opposed", "J_meV": -0.32}, {"pair": "V–V", "distance_Å": 5.6, "neighbours": 2, "spins": "opposed", "J_meV": -0.85}]}, "ground_state": {"method": "r²SCAN+U", "program": "dft", "energy_above_hull_meV_per_atom": 0, "magnetic_order": "antiferromagnetic"}, "notes_on_the_results": {"notes": ["They are fitted to E = −Σ J e·e over pairs of unit vectors, so a positive J favours parallel spins. There are 6 couplings, out to 7.9 Å, which take in those of longer bonds. Of the couplings, 2 are too small to tell from none, and taken as none. The fit has no separate term for one bond within that reach, at 7.90 Å, so its coupling is either missing or taken in by others. The fit misses the energies by 0.00 meV per spin, where those energies span 2.5 meV per spin.", "All of one atom's couplings add up to: V +2.35 meV. In such a sum each counts as positive where it favours this order. In the model, parallel spins lie 2.2 meV per spin above this order, with the structure held.", "In the model this order is stable against every small turn, so no spiral, canting or other order lies lower.", "In one direction its order has next to no stiffness, since its layers or chains are hardly coupled or since couplings cancel, and a lone layer or chain of such spins never quite orders. So the Monte Carlo's figure is only an estimate: the temperature at which the order spreads across the finite sample that was simulated, or across one of its layers. Whether and where the real crystal orders would depend on its anisotropy and on quantum fluctuations, which are left out.", "The magnons are from linear spin-wave theory without anisotropy. The long waves' speed in the slowest direction couldn't be settled."]}, "run_times": {"this_property": ["r²SCAN+U single point, 16 runs (spin-polarised): from 12 s to 24 s (both of those: 40 atoms, 16 k-points) on 16 vCPUs, summing to 4.5 min.", "r²SCAN+U single point (20 atoms, 36 k-points, spin-polarised): 19 s on 4 vCPUs (AMD EPYC).", "UppASD, classical Heisenberg Monte Carlo temperature scan with the model's ground state and spin waves (4 spins and 24 couplings per cell, supercells of some thousands of spins): 27 s on 16 vCPUs (Intel Xeon).", "Together these used 80 vCPU-minutes."]}}